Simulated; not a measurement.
{"formula": "MoFe4Cu", "space_group": "F-43m", "property": "electric field gradients and quadrupole couplings", "method": {"name": "r²SCAN", "program": "dft", "known_error": "In our tests on 74 crystals, none a known magnet or with a U, 83 quadrupole couplings lay typically 10% from the measured ones, but small ones can be far off, and in four salts with nearly degenerate d orbitals Fe's Mössbauer splittings were mostly 1.6 to 3 times too large."}, "notes": ["The gradients are for atoms at rest. Vzz is the tensor's principal value of largest size.", "The gradients are those of the magnetic state, whose order, uneven filling of the orbitals or slight distortion can give a site a gradient or an asymmetry that the structure's symmetry forbids. Where it makes a site's atoms differ, the largest is given.", "The remaining notes are on the crystal's structure and ground state.", "r²SCAN puts the magnetic metals Cr, Fe and Co too low in energy beside many of their compounds, so one that has been made can seem unstable, most of all where that element is among its competing phases.", "r²SCAN can give a metal moments that are too large, or that the real one lacks, and can choose the wrong order."], "structure": {"cell": {"a": 6.648}, "sites": [["Mo", "4a", 0, 0, 0], ["Fe", "16e", 0.6245, 0.6245, 0.6245], ["Cu", "4c", 0.25, 0.25, 0.25]], "relaxed_in": "r²SCAN", "starting_structure": "a calculated one from the Alexandria database"}, "values": {"sites": {"Mo": {"Vzz_1e21_V_per_m2": 0.0}, "Fe": {"Vzz_1e21_V_per_m2": -8.55, "asymmetry": 0.0, "Vzz_axis": "along ⟨111⟩"}, "Cu": {"Vzz_1e21_V_per_m2": 0.0}}}, "ground_state": {"method": "r²SCAN", "program": "dft", "energy_above_hull_meV_per_atom": 219, "magnetic_order": "ferrimagnetic"}, "notes_on_the_results": {"notes": ["Among the atoms of Fe, Vzz lies along 4 different directions.", "By Löwdin's projections, Fe's d orbitals hold 6.82 electrons, and dxy + dx²−y² − (dxz + dyz)/2 − dz² is −0.20, with z along the axis of Vzz. These counts move charge from anions to cations, so they compare only between sites with like neighbours, and to about 0.03 electron. A positive imbalance makes Vzz more positive, but uneven p orbitals, which aren't counted, often outweigh it."]}, "run_times": {"this_property": ["r²SCAN single point with electric field gradients (6 atoms, 5,488 k-points, spin-polarised): 41 s on 16 vCPUs (AMD EPYC).", "r²SCAN single point with electric field gradients (6 atoms, 14×14×14 k-mesh, spin-polarised): 92 s on 4 vCPUs (AMD EPYC).", "r²SCAN single point (6 atoms, 11×11×11 k-mesh, spin-polarised): 60 s on 4 vCPUs (AMD EPYC).", "Together these used 21 vCPU-minutes."]}}